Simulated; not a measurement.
{"formula": "Nb6VAu", "space_group": "Cmmm", "property": "magnetic ground state among collinear orders", "method": {"name": "r²SCAN", "program": "dft", "known_error": "On metals of V to Ni other than oxides and halides in our tests, it told rightly whether a magnet has a net moment or is an antiferromagnet in 82 of 96, made strong magnets' net moments 14% too large on average, and gave moments to 13 of 22 that have no magnetic order. Its competing phases and elements may have used any of our builds. Put on one zero, their energies agreed within 0.13 meV per atom in nine of ten, but about one magnetic run in fifty ended in another state."}, "notes": ["The moments are spins alone, and a site's is that within a sphere whose radius is about 0.4 of its atom's shortest bond.", "The values with spin–orbit coupling rest on a further run, with no atom moved and the spins started along c. All the others leave it out.", "The polarisation is averaged over about 0.1 eV.", "Moments that are too large can reverse the polarisation's sign, as they do in iron.", "In our tests r²SCAN made most magnetic metals' net moments too large, a few by over half. A weak moment can be several times too large, and even a large one may not be real."], "caution": "Some of these results are doubtful; see the notes after them.", "structure": {"cell": {"a": 6.623, "b": 9.312, "c": 4.484}, "sites": [["Nb", "4e", 0.25, 0.25, 0], ["Nb", "4h", 0.2285, 0, 0.5], ["Nb", "4j", 0, 0.2531, 0.5], ["V", "2a", 0, 0, 0], ["Au", "2b", 0.5, 0, 0]], "relaxed_in": "r²SCAN", "starting_structure": "a calculated one from the Alexandria database"}, "values": {"magnetic_order": "ferromagnetic", "kind_of_order_is_decided_in_this_method": false, "net_moment_μB_per_formula_unit": 0.67, "magnetisation_T": 0.056, "site_moments_μB": {"V": 0.54}, "spin_polarisation_at_fermi_level_percent": 9, "with_spin_orbit": {"sizes_of_spin_moments_μB": {"V": 0.49}, "net_spin_moment_μB_per_formula_unit": 0.58}, "without_it_on_the_same_k_points": {"sizes_of_spin_moments_μB": {"V": 0.5}, "net_spin_moment_μB_per_formula_unit": 0.6}, "list_of_orders": [{"order": "spins opposed in all of the V–V pairs at 4.48 Å and all at 5.71 Å", "energy_meV_per_magnetic_atom": -2.2}, {"order": "parallel spins", "energy_meV_per_magnetic_atom": 0}, {"order": "spins opposed in none of the V–V pairs at 4.48 Å and all at 5.71 Å", "energy_meV_per_magnetic_atom": 6.9}, {"order": "spins opposed in all of the V–V pairs at 4.48 Å and none at 5.71 Å (0.4 μB on V)", "energy_meV_per_magnetic_atom": 10.0}]}, "ground_state": {"method": "r²SCAN", "program": "dft", "energy_above_hull_meV_per_atom": 63}, "notes_on_the_results": {"notes": ["By their coarse meshes of k-points, the list's energies can be several meV off.", "The magnetic order is undecided, since the lowest states are too close to rank with confidence. One of them has opposed spins and no net moment, and the values are for another.", "This is the lowest state found from eight collinear starts. The list's distances and energies, per V, are from rougher runs with fewer k-points, on the structure relaxed from parallel spins. With the two compared states relaxed and with the full k-points, the best other state lies 0.1 meV per V higher. The list leaves out further states, from +10.1 up."]}}